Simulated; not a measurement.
{"formula": "TlAsBr3", "space_group": "C2/m", "property": "effective masses", "method": {"name": "r²SCAN+rVV10 without spin–orbit coupling or phonons, as the bare bands' conductivity masses, averaged over each edge's carriers at 300 K", "program": "The DFT code and BoltzTraP2 26.3.1", "known_error": "In our tests against HSE06 with spin–orbit coupling, r²SCAN's mean masses were 8% off for the electrons of 12 semiconductors and 13% off for the holes of nine, which were mostly too light."}, "notes": ["A carrier's mass is the harmonic mean over directions.", "The distance to the next band is the least at one k-point, among the states within 0.1 eV of the edge.", "Spin–orbit coupling on its heavy atoms can change the masses markedly.", "Coordinates of k are in the reciprocal axes of the conventional cell.", "The remaining notes are on the crystal's structure and ground state.", "Without spin–orbit coupling, the gap in r²SCAN+rVV10 of a halide of Tl or Pb is typically about 10% too narrow."], "caution": "Some of these results are doubtful; see the notes after them.", "structure": {"cell": {"a": 8.098, "b": 9.027, "c": 10.228, "beta": 103.32}, "sites": [["Tl", "4g", 0, 0.2279, 0], ["As", "4i", 0.4283, 0, 0.5947], ["Br", "4i", 0.2655, 0, 0.8897], ["Br", "8j", 0.097, 0.2978, 0.6966]], "relaxed_in": "r²SCAN+rVV10", "starting_structure": "a calculated one from the Alexandria database"}, "values": {"electron_mass_mₑ": 0.94, "electron_masses_by_direction_mₑ": {"along b": 0.63, "at 7° from the normal to the ab plane": 0.99, "at 7° from a": 1.6}, "electron_density_of_states_mass_mₑ": 1.5, "effective_density_of_conduction_states_at_300_K_per_cm3": 4.8e+19, "conduction_bottom_at": "near k = (0, 0.67, 0.5)", "distance_to_the_next_conduction_band_eV": 0.09, "hole_mass_mₑ": 1.2, "hole_masses_by_direction_mₑ": {"at 8° from a": 0.75, "along b": 1.0, "at 8° from the normal to the ab plane": 3.8}, "hole_density_of_states_mass_mₑ": 2.0, "effective_density_of_valence_states_at_300_K_per_cm3": 7.1e+19, "valence_top_at": "near k = (0, 0.89, 0)", "distance_to_the_next_valence_band_eV": 0.03}, "ground_state": {"method": "r²SCAN+rVV10", "program": "dft", "energy_above_hull_meV_per_atom": 74, "magnetic_order": "none"}, "notes_on_the_results": {"notes": ["HSE06 puts the valence top at zone-boundary point k = (0, 1, 0.5), so the holes' masses may differ from these."]}, "run_times": {"this_property": ["r²SCAN+rVV10 single point with band energies, 6 runs (10 atoms, 30 k-points): from 8 s (bands at 44 k-points) to 30 s (bands at 320 k-points) on 16 vCPUs, summing to 1.9 min.", "r²SCAN+rVV10 single point with band energies (10 atoms, 30 k-points, bands at 1 k-point): 10 s on 4 vCPUs (Intel Xeon).", "BoltzTraP2, band interpolation and Boltzmann transport (10 atoms, 5 bands, 713 irreducible k-points): 19 s on 4 vCPUs (AMD EPYC).", "Together these used 33 vCPU-minutes."]}}